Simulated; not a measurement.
{"formula": "RhPdAl2", "space_group": "P4/mmm", "property": "orbital make-up of the electronic states", "method": {"name": "r²SCAN, with Löwdin's projections of the states", "program": "our DFT code", "known_error": "In our tests on 61 crystals, our DFT code and VASP agreed within 0.05 eV on a centre and 1 point on a share nine times in ten, but another choice of orbitals often changes a share by 10 to 60% of itself, and typically moves a centre by 0.1 eV, or by 0.3 for an early metal's d and 0.7 for a metal's p."}, "notes": ["Our DFT code projects the states on free atoms' orbitals, made orthogonal by Löwdin's method, and our own script averages over energy, so counts and shares are approximate.", "A shell's centre is the mean energy of the middle 80% of its filled states, over all its element's atoms, and its marks are the means around their 10% and 90% points. Its count includes its share of the bonds, so a formally empty shell has one too.", "Energies are from the Fermi level, and states are counted down to −12 eV, or −17 for Al 3p. A shell may have gaps between its marks, so its centre is a mean and needn't be a level. Weight in a distant band can pull a mark far out, and the centre too.", "Densities of states are of both spins, and are converged to about 5%, except beside narrow peaks and in dips. Those at the Fermi level are averaged over about 0.1 eV, so beside a steep edge they take in its tail.", "The rest of the states lies in shells that aren't named, such as most elements' outer s, or in no orbital, as between the atoms. Most metals' empty p shells aren't projected on, so their neighbours' counts and shares take in part of that weight."], "structure": {"cell": {"a": 4.316, "c": 2.947}, "sites": [["Rh", "1a", 0, 0, 0], ["Pd", "1c", 0.5, 0.5, 0], ["Al", "2e", 0, 0.5, 0.5]], "relaxed_in": "r²SCAN", "starting_structure": "a calculated one from the Alexandria database"}, "values": {"filled_shells": {"Rh 4d": {"electrons_per_atom": 8.5, "centre_eV": -3.27, "lower_mark_eV": -5.7, "upper_mark_eV": -1.6}, "Pd 4d": {"electrons_per_atom": 9.3, "centre_eV": -4.4, "lower_mark_eV": -6.4, "upper_mark_eV": -2.4}, "Al 3p": {"electrons_per_atom": 2.1, "centre_eV": -4.62, "lower_mark_eV": -8.1, "upper_mark_eV": -1.1}}, "states_at_the_fermi_level_per_eV_per_atom": 0.41, "mean_states_per_eV_per_atom_in_ranges_from_the_fermi_level": {"−1.5 to 0 eV": 0.28, "−0.3 to 0 eV": 0.42, "0 to 0.3 eV": 0.41, "0 to 1.5 eV": 0.33}, "shares_at_the_fermi_level_percent": {"Rh 4d": 39, "Al 3p": 34, "Pd 4d": 15, "the rest": 12}, "states_at_the_fermi_level_per_eV_per_atom_of_its_element": {"Rh 4d": 0.65, "Pd 4d": 0.24, "Al 3p": 0.28}}, "ground_state": {"method": "r²SCAN", "program": "our DFT code", "energy_above_hull_meV_per_atom": 55, "magnetic_order": "none"}, "notes_on_the_results": {"notes": ["Within 1.5 eV of the Fermi level the density of states, per eV and atom and averaged over about 0.1 eV, is highest (0.44) at −0.10 eV. Within 1.5 eV of the Fermi level it is lowest (0.14) at −1.05 eV."]}, "run_times": {"this_property": ["Our DFT code, r²SCAN single point with density of states (4 atoms, 768 k-points, 4,950-point k-mesh for the density of states): 22 s on 4 vCPUs (Intel Xeon)."]}}